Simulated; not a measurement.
{"formula": "Nd2Co(SO4)2(TeO3)2", "space_group": "P-1", "property": "surface energy and band edges", "of": {"face": "(0 0 1)", "termination": "half a plane of Co, with O at 0.53 Å beneath it as cut"}, "method": {"name": "r²SCAN+U (U = 2.3 eV on Co) on a slab", "program": "our DFT code", "known_error": "Magnets with a gap are untested, and on ten faces of other crystals ionisation energies were on average 0.8 eV too low in r²SCAN and 0.4 eV off in HSE06, and up to 1.7 and 1.1 too low. No slab in those tests had a U."}, "notes": ["The slab was started in the crystal's magnetic order, and no other was tried at the face.", "The band edges are the crystal's own, and leave out the face's states in the gap.", "The moments are sizes, for each element's outermost atoms, however deep those lie. Each is within a sphere whose radius is about 0.4 of its atom's shortest bond, so a change in that bond at the face changes the value by that alone.", "The cut leaves half of one plane on each side, and a face that ends in a whole plane can have very different values.", "The cut breaks 7.0 Co–O (2.07 to 2.10 Å) bonds per nm², for the two new faces together.", "The band edges leave out the 4f levels of Nd, which may really lie in the gap and set the ionisation energy or the affinity.", "The slab is bare and stoichiometric. A learned potential (PET-OMat) chose its cut and starting positions, from which r²SCAN+U relaxed it, with its middle held. A reconstruction may have been missed.", "The values leave out spin–orbit coupling.", "The remaining notes are on the crystal's structure and ground state.", "Nd is calculated as trivalent, with its 4f electrons held in the core, so their moment and levels are left out. Its PAW file is pslibrary's, regenerated with an added f projector that was set by agreement with VASP.", "VASP's runs for spin–orbit coupling didn't start from the ground state's filling of the orbitals, and with a U they may have ended in others.", "In our tests on oxides, the gap in r²SCAN with a U missed measured ones by 0.5 eV on average, and was about as often too wide as too narrow.", "The ground state's values with spin–orbit coupling are our DFT code's without it, plus the changes that VASP finds in r²SCAN+U, since our DFT code can't add it with our PAW files that hold 4f electrons in the core.", "r²SCAN+U can choose the wrong magnetic order, or give one to a crystal that really has none."], "caution": "Some of these results are doubtful; see the notes after them.", "structure": {"cell": {"a": 5.381, "b": 7.978, "c": 8.253, "alpha": 64.88, "beta": 72.52, "gamma": 86.88}, "sites": [["Nd", "2i", 0.092, 0.2499, 0.518], ["Co", "1a", 0, 0, 0], ["Te", "2i", 0.4777, 0.7347, 0.1542], ["S", "2i", 0.2162, 0.7519, 0.7537], ["O", "2i", 0.0662, 0.5959, 0.7656], ["O", "2i", 0.1183, 0.7806, 0.9257], ["O", "2i", 0.179, 0.919, 0.5883], ["O", "2i", 0.2519, 0.9241, 0.1616], ["O", "2i", 0.2554, 0.5694, 0.3897], ["O", "2i", 0.2824, 0.1891, 0.7606], ["O", "2i", 0.4958, 0.7206, 0.7201]], "relaxed_in": "r²SCAN+U (U = 2.3 eV on Co)", "starting_structure": "a calculated one from the Materials Project", "slab": {"atoms": 126, "thickness_A": 21.3, "surface_cell": {"a": 7.98, "b": 10.76, "gamma": 93.1}}}, "values": {"surface_energy_J_per_m2": 0.62, "ionisation_energy_eV": 6.05, "electron_affinity_eV": 2.44, "gap_at_face_eV": 2.65, "empty_surface_states_below_conduction_bottom_eV": 0.96, "tensile_surface_stress_averaged_over_directions_N_per_m": -0.2, "outer_atoms_move_out_from_slab_middle_A": {"Co": -0.58}, "moment_within_spheres_of_topmost_atoms_μB": {"Co": 2.41}, "their_moment_within_spheres_in_the_crystal_μB": {"Co": 2.62}}, "ground_state": {"method": "r²SCAN+U", "program": "our DFT code", "energy_above_hull_meV_per_atom": 0, "magnetic_order_without_4f_moments": "ferromagnetic", "kind_of_order_is_decided_in_this_method": false}, "notes_on_the_results": {"notes": ["A calculation of the band edges in HSE06 failed.", "In the slab's middle, the orbitals that have a U started from the crystal's own filling. Near its faces they went on from a thinner slab's, which had started from that too. The free atoms were slightly shaken. Some or all of the outer Co ions ended in another filling than the crystal's. The outer ions' other fillings weren't searched, and one may lie lower.", "The remaining notes are on the crystal's structure and ground state.", "The magnetic order is undecided, since the lowest states are too close to rank with confidence.", "The gap depends on the order: in r²SCAN+U and on the same k-points, another state, with opposed spins and no net moment, has a gap that is 0.10 eV wider."]}, "run_times": {"this_property": ["The learned potential PET-OMat, first guess at the structure, which DFT may not use (21 atoms): 12 s on 4 vCPUs (AMD EPYC).", "The learned potential PET-OMat, screening and relaxations of candidate slabs, 3 runs (at most 96 atoms): from 2.8 min (1 face) to 14 min (14 faces) on 16 vCPUs (AMD EPYC), summing to 21 min.", "Our DFT code, r²SCAN+U relaxation in a fixed cell, 8 runs (spin-polarised): from 34 s (21 atoms, 48 k-points, 7 steps) to 8.8 min (126 atoms, 6 k-points, cell with vacuum, 8 steps) on 16 vCPUs, summing to 25 min.", "Our DFT code, r²SCAN+U single point, 10 runs (spin-polarised): from 16 s (21 atoms, 48 k-points) to 3.1 min (126 atoms, 6 k-points, cell with vacuum) on 16 vCPUs, summing to 11 min.", "Our DFT code, r²SCAN+U single point with band energies, 4 runs (spin-polarised): from 9 s (21 atoms, 24 k-points, bands at 1 k-point) to 7.1 min (126 atoms, 6 k-points, bands at 17 k-points, cell with vacuum) on 16 vCPUs (AMD EPYC), summing to 12 min.", "Our DFT code, HSE06 single point with band energies (21 atoms, 24 k-points, bands at 5 k-points, spin-polarised): 11 min on 16 vCPUs (AMD EPYC).", "Our DFT code, HSE06 single point (42 atoms, 6 k-points, spin-polarised, cell with vacuum): 69 min on 16 vCPUs (Intel Xeon).", "Our DFT code, HSE06 single point, unfinished (84 atoms, 4 k-points, spin-polarised, cell with vacuum): 5.0 h on 32 vCPUs (AMD EPYC).", "Together these used 200 vCPU-hours.", "These runs were for 3 cuts of its faces together."]}}